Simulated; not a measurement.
{"formula": "Sr2LuNbO6", "space_group": "P2_1/c", "property": "lattice thermal conductivity", "of": {"temperature_K": 600}, "method": {"name": "the phonons' Boltzmann equation with three-phonon, four-phonon and isotope scattering, and wave-like tunnelling between branches, on forces from r²SCAN", "program": "The DFT code, phono3py 4.13 and FourPhonon 1.3, with our own scripts for the force constants", "known_error": "In our test of r²SCAN near 300 K on 7 crystals with such strongly damped phonons, it was typically a factor of 1.4 from the measured value, and mostly too low."}, "notes": ["The crystal is taken as perfectly ordered, and any mixing of its elements on one kind of site, as in a solid solution, would usually lower the conductivity, and greatly if their masses differ widely.", "The conductivity is a mean over directions, for the perfect lattice as it is at 0 K, whether or not that survives to this temperature.", "The force constants were fitted to the forces in 70 randomly displaced supercells, with Born charges found by perturbation theory with r²SCAN.", "The strongest bonds set the cubic forces' share, which says little of a loosely held atom.", "The carriers' medians are weighted by the heat that each mode carries, and that of the free path needn't be the product of the other two. These medians follow whichever modes still carry the heat, so more scattering can raise them.", "Branches are counted from the lowest at each wavevector.", "The phonons' mesh has 405 wavevectors, and a listed mode's share of the heat is that of all its equivalent wavevectors together. The modes nearest Γ also stand for the longer waves that the mesh misses, so their shares, and those of the lowest frequencies, depend on the mesh. The four-phonon rates are sampled at random, so the lifetime and share of a mode that is scattered mostly that way can be far off.", "Tunnelling between branches is in the conductivity, and is left out of the shares of the heat and of the medians.", "Wavevectors q are in the reciprocal axes of the conventional cell.", "The remaining notes are on the crystal's structure and ground state.", "In a wide-gap oxide of Ti, V, Nb, Ta, Mo or W, the gap in r²SCAN is typically 0 to 15% below the measured edge of absorption, by our tests."], "caution": "Some of these results are doubtful; see the notes after them.", "values": {"conductivity_W_per_m_K": 1.8, "conductivity_by_axis_W_per_m_K": {"a": 1.8, "b": 1.7, "c": 1.8}, "principal_conductivities_W_per_m_K": [1.7, 1.7, 1.8], "isotopically_pure_conductivity_W_per_m_K": 1.8, "conductivity_in_100_nm_grains_W_per_m_K": 1.6, "conductivity_by_axis_within_one_100_nm_grain_W_per_m_K": {"a": 1.6, "b": 1.5, "c": 1.6}, "frequency_below_which_heat_is_carried_in_100_nm_grains_cm-1": {"50%": 64, "90%": 261}, "percent_of_heat_by_the_lowest_three_branches_in_100_nm_grains": 58, "lattice_thermal_diffusivity_mm2_per_s": 0.62, "isochoric_heat_capacity_MJ_per_m3_K": 2.84, "heat_carriers": {"median_free_path_nm": 8.7, "median_speed_km_per_s": 2.8, "median_lifetime_ps": 2.9, "percent_of_heat_capacity_that_carries_half_the_heat": 0.46}, "frequency_below_which_heat_is_carried_cm-1": {"50%": 60, "90%": 217}, "percent_of_heat_by_frequency_cm-1": {"0 to 50": 41, "50 to 100": 28, "100 to 150": 15, "150 to 200": 5, "200 to 250": 2, "250 to 300": 1, "300 to 350": 2, "350 to 400": 2, "over 400": 3}, "percent_of_heat_by_branch": {"1": 23, "2": 19, "3": 23, "4": 1, "5": 2, "6": 1, "7 to 60": 32}, "modes_that_carry_the_most_heat": [{"branch": 3, "at": "q = (0, 1/9, 0)", "equivalent_wavevectors": 2, "frequency_cm-1": 39, "speed_km_per_s": 5.8, "lifetime_ps": 10, "percent_of_heat": 3.7}, {"branch": 3, "at": "q = (1/9, 0, −1/5)", "equivalent_wavevectors": 2, "frequency_cm-1": 46, "speed_km_per_s": 6.0, "lifetime_ps": 8.0, "percent_of_heat": 3.5}, {"branch": 3, "at": "q = (0, 1/9, 1/5)", "equivalent_wavevectors": 4, "frequency_cm-1": 64, "speed_km_per_s": 5.9, "lifetime_ps": 4.7, "percent_of_heat": 3.4}, {"branch": 3, "at": "q = (1/9, 0, 0)", "equivalent_wavevectors": 2, "frequency_cm-1": 48, "speed_km_per_s": 5.9, "lifetime_ps": 6.9, "percent_of_heat": 3.0}, {"branch": 1, "at": "q = (0, 1/9, 0)", "equivalent_wavevectors": 2, "frequency_cm-1": 23, "speed_km_per_s": 3.5, "lifetime_ps": 22, "percent_of_heat": 2.9}, {"branch": 3, "at": "q = (1/9, 1/9, −1/5)", "equivalent_wavevectors": 4, "frequency_cm-1": 60, "speed_km_per_s": 5.8, "lifetime_ps": 3.9, "percent_of_heat": 2.6}, {"branch": 3, "at": "q = (0, 0, 1/5)", "equivalent_wavevectors": 2, "frequency_cm-1": 52, "speed_km_per_s": 6.1, "lifetime_ps": 5.2, "percent_of_heat": 2.5}, {"branch": 1, "at": "q = (1/9, 1/9, −1/5)", "equivalent_wavevectors": 4, "frequency_cm-1": 32, "speed_km_per_s": 3.0, "lifetime_ps": 10, "percent_of_heat": 2.0}], "heat_capacity_weighted_anharmonic_linewidth_percent_of_frequency": 7.4, "cubic_forces_at_classical_thermal_displacements_percent_of_harmonic": 21, "four_phonon_percent_of_heat_carrying_phonons_scattering": 20, "tunnelling_percent_of_conductivity": 36}, "structure": {"cell": {"a": 5.774, "b": 5.826, "c": 10.004, "beta": 125.1}, "sites": [["Sr", "4e", 0.2569, 0.0327, 0.7498], ["Lu", "2a", 0, 0, 0], ["Nb", "2d", 0.5, 0, 0.5], ["O", "4e", 0.1878, 0.0193, 0.2625], ["O", "4e", 0.2648, 0.7023, 0.0383], ["O", "4e", 0.3402, 0.2255, 0.0407]], "relaxed_in": "r²SCAN", "starting_structure": "a calculated one from the Materials Project"}, "ground_state": {"method": "r²SCAN", "program": "dft", "energy_above_hull_meV_per_atom": 0, "magnetic_order": "none"}, "notes_on_the_results": {"notes": ["The direction of the lowest principal value lies along b.", "The conductivity would be 18% higher without four-phonon scattering, and unchanged in the relaxation-time approximation.", "Our own correction for the longest sound waves, which phono3py's mesh samples poorly, gives 11% of the conductivity.", "The grains' walls are taken to scatter every phonon. The conductivity in grains includes 0.63 W/(m K) of tunnelling, which was calculated again with the walls' scattering added to the modes' widths. The values by axis within one grain include tunnelling.", "Tunnelling isn't calculated again for the mean values without four-phonon scattering and with one isotope of each element, but is held at 0.63 W/(m K).", "By the fitted force constants, the lowest optical mode at Γ is 87 cm⁻¹, with 43% of its kinetic energy on Lu, 37% on Sr and 13% on O; and the lowest mode of the waves that double the cell, at q = (0, 0, 1/2), is 62 cm⁻¹, with 38% of its kinetic energy on Lu, 35% on Sr, 14% on Nb and 14% on O. A mode can be low because its atoms are heavy, so these shares needn't show which atom is held most loosely.", "At 600 K its phonons are strongly damped. Heat then also shifts their frequencies, which is left out, and can change the value by a third or more.", "A separate calculation of its harmonic spectrum, by frozen waves, found no imaginary mode at its own wavevectors.", "The remaining notes are on the crystal's structure and ground state.", "Learned potentials relaxed some other structures of this formula and put them higher, and DFT didn't calculate them, so one may still be lower."]}, "run_times": {"this_property": ["Drawing of randomly displaced supercells: 2 s on 4 vCPUs (AMD EPYC).", "r²SCAN single point, 74 runs: from 9 s (80 atoms, 3 k-points) to 36 s (100 atoms, 9 k-points) on 16 vCPUs (AMD EPYC), summing to 21 min.", "r²SCAN DFPT permittivity and Born charges with their ground state (20 atoms, 36 k-points, further k-points of its own for the field's response): 19 s on 16 vCPUs (AMD EPYC).", "phono3py and FourPhonon, phonon Boltzmann transport with three-phonon scattering and randomly sampled four-phonon processes, after a fit of force constants to given forces (20 atoms, 405 three-phonon q-points): 7.4 min on 16 vCPUs (AMD EPYC).", "Together these used 7.6 vCPU-hours."]}}